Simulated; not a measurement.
{"formula": "La2Co3NiSi4", "space_group": "P-4m2", "property": "magnetic moments under pressure", "method": {"name": "r²SCAN, from cells of slightly less and more volume with the shape and atoms relaxed, at 0 K", "program": "dft", "known_error": "In our tests of r²SCAN on three strongly magnetic metals, the net moment's fall with pressure was within 12% of the measured one in two of them, but three times too small in YFe₂, and in 29 crystals whose d ln m/d ln V was 1 or more, another meta-GGA found no magnetic order in half, and typically differed by a factor of two in the rest."}, "notes": ["The remaining notes are on the crystal's structure and ground state.", "r²SCAN puts the magnetic metals Cr, Fe and Co too low in energy beside many of their compounds, so one that has been made can seem unstable, most of all where that element is among its competing phases.", "r²SCAN can give a metal moments that are too large, or that the real one lacks, and can choose the wrong order."], "caution": "The crystal's structure or ground state is in some doubt; see the notes after the results.", "structure": {"cell": {"a": 4.045, "c": 9.936}, "sites": [["La", "2g", 0, 0.5, 0.2487], ["Co", "1a", 0, 0, 0], ["Co", "1b", 0.5, 0.5, 0], ["Co", "1c", 0.5, 0.5, 0.5], ["Ni", "1d", 0, 0, 0.5], ["Si", "2g", 0, 0.5, 0.6132], ["Si", "2g", 0, 0.5, 0.8901]], "relaxed_in": "r²SCAN", "starting_structure": "a guess, made by putting other elements into another crystal's structure, and relaxing or resizing it with learned potentials"}, "values": {"log_moment_slope_with_log_volume": 1.96, "hydrostatic_bulk_modulus_GPa": 113}, "ground_state": {"method": "r²SCAN", "program": "dft", "energy_above_hull_meV_per_atom": 5, "magnetic_order": "antiferromagnetic", "kind_of_order_is_decided_in_this_method": false}, "notes_on_the_results": {"notes": ["With 2% less and more volume (steps of 0.02 in ln V), and the shape and atoms relaxed, in the same magnetic order, the pressure changes by +2.40 and −2.13 GPa, which is a bulk modulus of 113 GPa. Each 1% of volume changes a by 0.25% and c by 0.49%.", "The integral of the spin density's size, which is 0.37 μB per atom, changes by −4.01% when squeezed and by +3.84% when stretched, so d ln m/d ln V is 1.96.", "The remaining notes are on the crystal's structure and ground state.", "The magnetic order is undecided, since the lowest states are too close to rank with confidence.", "In its magnetic order, a distortion strains the crystal by up to 0.7%, which is averaged out in the structure that is given."]}, "run_times": {"this_property": ["r²SCAN relaxation in a fixed cell, 8 runs (20 atoms, 280 k-points, spin-polarised): from 44 s (1 step) to 89 s (4 steps) on 16 vCPUs, summing to 8.8 min."]}}